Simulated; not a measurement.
{"formula": "Ca2NiSbO6", "space_group": "P-1", "property": "band gap", "method": {"name": "HSE06, without phonons or spin–orbit coupling, but for the values that name the coupling", "program": "dft", "known_error": "In our tests on 44 magnetic insulators of 3d metals, HSE06 missed the measured gap, mostly an edge of absorption, by 0.7 eV on average, and was usually too wide."}, "notes": ["The least direct gap is taken within one spin.", "HSE06's band edges were sought on its k-mesh, at points where the ground state's bands lie at or near their edges, and where its own levels pointed to a narrower gap. So a place that symmetry doesn't fix is usually taken from those bands, and is only rough.", "HSE06 can hold up moments and open a false gap in a compound that is really a metal, as many with one d electron or a mixed valence are.", "That is with the moments along c, and is only an estimate, since a magnet's band edges may be other states in the two methods.", "Coordinates of k are in the reciprocal axes of the conventional cell.", "The remaining notes are on the crystal's structure and ground state.", "r²SCAN+U can choose the wrong magnetic order, or give one to a crystal that really has none.", "With a U, an order of the d orbitals can distort a crystal far more than it really does."], "caution": "The crystal's structure or ground state is in some doubt; see the notes after the results.", "structure": {"cell": {"a": 5.45, "b": 5.572, "c": 7.517, "alpha": 89.47, "beta": 89.76, "gamma": 86.6}, "sites": [["Ca", "2i", 0.0056, 0.5525, 0.2494], ["Ca", "2i", 0.4858, 0.0509, 0.2495], ["Ni", "1a", 0, 0, 0], ["Ni", "1h", 0.5, 0.5, 0.5], ["Sb", "1b", 0, 0, 0.5], ["Sb", "1e", 0.5, 0.5, 0], ["O", "2i", 0.0917, 0.0275, 0.7556], ["O", "2i", 0.1917, 0.28, 0.4539], ["O", "2i", 0.2156, 0.308, 0.0426], ["O", "2i", 0.2947, 0.8025, 0.0463], ["O", "2i", 0.3033, 0.7903, 0.45], ["O", "2i", 0.408, 0.5323, 0.7438]], "relaxed_in": "r²SCAN+U (U = 2.4 eV on Ni)", "starting_structure": "a calculated one from the Alexandria database"}, "values": {"band_gap_eV": 1.71, "gap_type": "indirect", "valence_top_at": "Γ", "conduction_bottom_at": "near k = (0.25, 0.25, 0)", "least_direct_gap_eV": 1.77, "least_direct_gap_at": "Γ", "band_gap_with_spin_orbit_eV": 1.71, "sizes_of_the_largest_moments_within_atomic_spheres_μB": {"Ni": 0.97}}, "ground_state": {"method": "r²SCAN+U", "program": "dft", "energy_above_hull_meV_per_atom": 44, "band_gap_eV": 0.56, "band_gap_with_spin_orbit_eV": 0.56, "magnetic_order": "ferromagnetic", "kind_of_order_is_decided_in_this_method": false}, "notes_on_the_results": {"notes": ["Both edges belong to the majority spin.", "Spin–orbit coupling doesn't change the gap in r²SCAN+U on this structure, and so is taken not to change HSE06's.", "The remaining notes are on the crystal's structure and ground state.", "The crystal's relaxation began in space group P2_1/c with 20 atoms in the primitive cell, and didn't keep that symmetry.", "The magnetic order is undecided, since the lowest states are too close to rank with confidence.", "The gap depends on the order: in r²SCAN+U and on the same k-points, another state, with opposed spins and no net moment, has a gap that is 0.17 eV wider."]}, "run_times": {"this_property": ["HSE06 single point with band energies (20 atoms, 32 k-points, bands at 3 k-points, spin-polarised): 72 s on 16 vCPUs (AMD EPYC)."]}}